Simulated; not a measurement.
{"formula": "TiV4W5", "space_group": "P4/mmm", "property": "electric field gradients and quadrupole couplings", "method": {"name": "r²SCAN", "program": "dft", "known_error": "In our tests on 74 crystals, 83 quadrupole couplings of various elements lay typically 10% from the measured ones, and within 25% four times in five, though small ones can be far off."}, "notes": ["Spin–orbit coupling is left out, which can move the gradients at and beside W. In our tests it moved some heavy elements' by next to nothing, and Bi's in Bi₂Se₃ by over half."], "caution": "Some of these results are doubtful; see the notes after them.", "structure": {"cell": {"a": 3.077, "c": 15.534}, "sites": [["Ti", "1a", 0, 0, 0], ["V", "2g", 0, 0, 0.2039], ["V", "2g", 0, 0, 0.4017], ["W", "1d", 0.5, 0.5, 0.5], ["W", "2h", 0.5, 0.5, 0.1081], ["W", "2h", 0.5, 0.5, 0.3033]], "relaxed_in": "r²SCAN", "starting_structure": "a calculated one from the Alexandria database"}, "values": {"sites": null}, "ground_state": {"method": "r²SCAN", "program": "dft", "energy_above_hull_meV_per_atom": 46, "magnetic_order": "none"}, "notes_on_the_results": {"notes": ["The gradients are for atoms at rest. Vzz is the tensor's principal value of largest size, in 10²¹ V/m², and η its asymmetry. C_Q is the size of eQVzz/h, for ⁵¹V, which has spin 7/2 and Q = −52 mb (Stone, IAEA, INDC(NDS)-0833, 2021). A site's number counts its element's sites in the structure's order. None is given as a value, since a gradient at V didn't settle.", "The gradient at V1 didn't settle, since its Vzz of about +0.04 changes by 0.06 on a coarser mesh of k-points.", "The gradient at V2 didn't settle, since its Vzz of about −0.13 changes by 0.06 on a coarser mesh of k-points.", "Vzz at other sites: Ti −0.09, W1 +0.36, W2 +5.12, W3 −1.95. Vzz at W1 is unsure, since it changes much with the k-points.", "At another element's site that isn't called unsure, a coarser mesh of k-points may change the gradient by up to a quarter, or by 0.04 × 10²¹ V/m² where it is small."]}, "run_times": {"this_property": ["r²SCAN single point with electric field gradients, 2 runs (10 atoms): 14 s (1,350 k-points) and 19 s (2,704 k-points) on 16 vCPUs (AMD EPYC)."]}}